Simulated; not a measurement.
{"formula": "KScH2As2O8", "space_group": "C2/c", "property": "effective masses", "method": {"name": "r²SCAN without spin–orbit coupling or phonons, as the bare bands' conductivity masses, averaged over each edge's carriers at 300 K", "program": "The DFT code and BoltzTraP2 26.3.1", "known_error": "We have no test on bands as narrow as its holes', whose masses depend strongly on the functional, and whose real carriers often hop as small polarons, while in our tests the electrons' masses of 12 semiconductors were 8% off HSE06's."}, "notes": ["A carrier's mass is the harmonic mean over directions.", "The distance to the next band is the least at one k-point, among the states within 0.1 eV of the edge.", "A density-of-states mass gives the effective density of states at 300 K, and can lie under the conductivity mass where a band isn't parabolic.", "Coordinates of k are in the reciprocal axes of the conventional cell.", "The remaining notes are on the crystal's structure and ground state.", "The gap in r²SCAN is typically 20 to 30% too narrow, by our tests."], "values": {"electron_mass_mₑ": 0.6, "electron_masses_by_direction_mₑ": {"at 4° from [101]": 0.5, "along b": 0.65, "at 10° from [10−1]": 0.67}, "electron_density_of_states_mass_mₑ": 0.58, "effective_density_of_conduction_states_at_300_K_per_cm3": 1.1e+19, "conduction_bottom_at": "Γ", "distance_to_the_next_conduction_band_eV": 0.71, "hole_mass_mₑ": 17, "hole_masses_by_direction_mₑ": {"at 5° from [101]": 11, "along b": 19, "along [10−1]": 29}, "hole_density_of_states_mass_mₑ": 14, "effective_density_of_valence_states_at_300_K_per_cm3": 1.3e+21, "valence_top_at": "zone-boundary point k = (0, 1, 0)", "distance_to_the_next_valence_band_eV": 0.0}, "structure": {"cell": {"a": 8.42, "b": 10.579, "c": 9.198, "beta": 109.72}, "sites": [["K", "4c", 0.25, 0.25, 0], ["Sc", "4e", 0, 0.1406, 0.25], ["H", "8f", 0.1837, 0.4857, 0.5444], ["As", "8f", 0.2235, 0.0968, 0.6393], ["O", "8f", 0.0523, 0.1363, 0.4899], ["O", "8f", 0.1389, 0.4867, 0.4297], ["O", "8f", 0.1824, 0.0031, 0.7696], ["O", "8f", 0.1832, 0.2742, 0.2656]], "relaxed_in": "r²SCAN", "starting_structure": "a measured one from the Crystallography Open Database"}, "ground_state": {"method": "r²SCAN", "program": "dft", "energy_above_hull_meV_per_atom": 0, "magnetic_order": "none"}, "run_times": {"this_property": ["r²SCAN single point with band energies, 5 runs (28 atoms, 30 k-points): from 15 s (bands at 44 k-points) to 43 s (bands at 320 k-points) on 16 vCPUs (AMD EPYC), summing to 2.8 min.", "r²SCAN single point with band energies (28 atoms, 30 k-points, bands at 1 k-point): 19 s on 4 vCPUs (AMD EPYC).", "BoltzTraP2, band interpolation and Boltzmann transport (28 atoms, 8 bands, 453 irreducible k-points): 5 s on 4 vCPUs (AMD EPYC).", "Together these used 46 vCPU-minutes."]}}